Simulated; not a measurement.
{"material": "amorphous SiO₂/largely crystalline HfO₂ with an oxide layer of 75% Ta and 25% Li", "family": "dipole layers between amorphous silica and largely crystalline hafnia", "design": {"dopant": "Li", "codopant": "Ta", "share": 75}, "added_cations_1e14_per_cm2": {"Li": 1.81, "Ta": 5.44}, "method": "Learned potentials made this structure. NEP89 quenched the two films, and PET-MAD relaxed them, and then, with every mass set to 25 u, melted the middle of the stack at 5000 K, held it at 3200 K for 4.5 ps, cooled it to 1400 K in 9 ps and then to 100 K, and relaxed it. r²SCAN at 500 eV (PAW, Γ point, dipole correction) then relaxed it for up to 12 steps, towards 0.12 eV/Å. Atoms tagged 0 stayed where the potentials put them, and those tagged 2 moved as one body. The undoped stacks' and crystalline oxides' values were calculated beforehand in the DFT code, with the same PAW files. A threshold shift is the vacuum step of a blank, which is the same stack with a layer of HfO₂, less this stack's.", "check_against_measurements": "This method missed its check: for six elements, differences between mean shifts were 0.32 V off, where 0.25 was allowed and predicting no change gives 0.44. That supports a large change's direction, and not its size. The other quantities are unchecked. No measured shift was compared for Li.", "limits": "There is no silicon channel, gate metal or fixed charge, and the layer was put at the interface by hand. The potentials have no explicit long-range electrostatics. PET-MAD's energies favour large dipoles more than r²SCAN's do, so it probably exaggerates differences between layers. The slab's free faces can set its gap. The melt's height is fixed by an assumed volume for each oxide, which the added thickness mostly repeats.", "note": "This is one small glass. Its step scatters from glass to glass by 0.6 to 1.2 V, depending on the layer, so only the mean of many is a prediction. A state's shares are as the DFT code divides it among the atoms, and another division would give other shares.", "zero_of_the_shifts": "The blank only adds HfO₂ to HfO₂, which should shift nothing, yet its vacuum step lies 0.26 ± 0.05 V from that of the stack with no layer, for an unknown cause. So the zero of these shifts is unsure by about that much, and those from the blank were mostly more negative than the measured ones.", "threshold_shift_of_all_cells_V": {"mean": -0.517, "standard_error": 0.08, "cells": 126, "mean_from_the_stack_with_no_layer": -0.257}, "r2SCAN": {"vacuum_step_hafnia_less_silica_eV": -2.357, "slab_gap_eV": 2.785, "highest_filled_state_shares": {"O": 0.92, "Si": 0.04, "Hf": 0.0, "Ta": 0.01, "Li": 0.03}, "lowest_empty_state_shares": {"O": 0.41, "Si": 0.0, "Hf": 0.58, "Ta": 0.01, "Li": 0.0}, "threshold_shift_V": 0.942, "largest_force_left_eV_per_angstrom": 0.528, "dopants": {"Li": {"effective_coordination_number": 2.19, "oxygen_bond_angstrom": 1.866, "share_of_its_oxygens_on_Si": 0.8, "share_of_its_oxygens_on_Hf": 0.0}, "Ta": {"effective_coordination_number": 5.23, "oxygen_bond_angstrom": 1.947, "share_of_its_oxygens_on_Si": 0.37, "share_of_its_oxygens_on_Hf": 0.48}}, "Si_O_Si_bridges": 42, "oxygens_on_one_Si": 12, "O_O_bonds": 0}, "structure_from_the_learned_potentials": {"cell_angstrom": [10.5, 10.5, 29.0], "elements": "O O O O O Si Si O Si Si Si O Si Si O O O Si O Si Si O O Si Si Si O O O O O Si O O O O O O O O Si O O O Si O O O O O O O O Si O O O Si Si O Si Si Si O Si O Si O O O O O Hf O O O Hf O Hf O O O O O O O Hf O O O Hf Hf O O O O Hf O O O O O O Hf Hf O Hf O Hf O O Hf O O Hf Hf O O Hf O Hf O Hf O Hf O Hf O O Hf O Hf O O Hf O O O O O O O Hf Hf O Ta O O Ta Ta Ta O O Ta O Li O O O O O O O O Ta Li O O", "tags": "101011000000111100101101001100010011001110100001010111001011010010110110211222221212112212212221212111111112222111222112211211122212121221211211111111111111111111111111", "positions_angstrom": [[10.34, 7.559, 10.754], [6.463, 9.793, 5.243], [5.919, 5.12, 12.672], [7.145, 3.904, 5.624], [4.745, 3.23, 16.02], [9.278, 0.869, 8.981], [5.062, 9.721, 6.081], [4.737, 3.018, 6.167], [2.286, 0.317, 6.16], [1.471, 7.931, 7.43], [6.609, 5.971, 8.516], [3.157, 4.156, 7.897], [9.792, 5.488, 13.314], [0.331, 6.011, 10.739], [1.349, 8.375, 8.99], [5.682, 2.465, 13.294], [5.326, 6.929, 8.142], [5.747, 4.28, 6.358], [3.481, 8.036, 18.211], [3.699, 2.698, 7.357], [0.456, 8.973, 10.209], [5.147, 2.736, 10.866], [3.79, 0.089, 5.524], [6.362, 2.304, 11.823], [8.681, 3.822, 6.192], [6.807, 9.943, 8.51], [9.838, 10.048, 9.741], [3.092, 9.174, 15.513], [4.597, 8.189, 5.971], [6.177, 4.528, 7.909], [0.676, 4.201, 8.536], [3.888, 2.185, 10.085], [8.748, 3.639, 7.812], [8.982, 10.395, 5.304], [0.554, 5.636, 12.298], [6.839, 5.76, 10.15], [1.889, 9.407, 6.872], [8.011, 6.479, 7.795], [9.706, 2.26, 9.738], [7.662, 0.817, 8.832], [2.135, 4.396, 9.152], [4.516, 2.015, 8.576], [3.219, 3.779, 17.908], [9.978, 0.842, 7.52], [9.97, 1.032, 5.904], [5.452, 10.163, 7.62], [8.366, 7.775, 5.481], [2.676, 3.281, 10.185], [2.732, 6.909, 7.177], [1.306, 9.746, 11.369], [0.962, 0.732, 5.296], [0.31, 8.752, 15.918], [3.22, 0.874, 10.756], [5.275, 6.823, 15.829], [9.45, 2.54, 5.545], [2.49, 1.681, 7.034], [5.377, 9.371, 12.463], [7.912, 9.303, 5.822], [6.758, 9.678, 11.574], [6.483, 9.298, 9.953], [9.066, 6.73, 6.536], [7.173, 5.058, 11.624], [4.341, 6.862, 6.832], [4.889, 5.607, 5.927], [2.19, 0.488, 11.962], [9.337, 5.275, 5.854], [9.741, 3.755, 9.093], [7.981, 8.949, 12.198], [0.046, 7.358, 6.866], [1.805, 5.758, 10.016], [9.633, 5.001, 10.167], [7.828, 9.237, 7.456], [9.532, 9.327, 22.217], [9.197, 5.872, 20.128], [7.349, 3.327, 15.072], [0.144, 0.577, 21.938], [6.863, 7.576, 23.308], [5.712, 2.326, 23.747], [4.272, 2.325, 22.228], [2.904, 9.318, 23.69], [9.47, 9.361, 20.103], [0.46, 5.827, 23.753], [9.3, 5.248, 16.447], [5.712, 5.83, 23.747], [8.985, 7.572, 17.547], [6.916, 9.189, 19.009], [6.864, 4.077, 23.313], [2.902, 5.821, 23.701], [5.613, 10.312, 15.299], [0.145, 4.075, 21.941], [9.529, 2.327, 22.22], [8.481, 7.603, 19.446], [2.867, 0.575, 21.742], [5.392, 4.075, 21.932], [2.903, 2.317, 23.706], [4.09, 6.269, 20.009], [9.53, 5.827, 22.216], [4.063, 2.419, 20.031], [0.46, 2.324, 23.757], [4.068, 6.057, 16.604], [0.957, 0.299, 17.305], [1.536, 1.846, 19.584], [9.096, 3.654, 18.584], [5.143, 2.574, 17.986], [0.116, 0.39, 19.231], [8.974, 0.276, 17.91], [8.477, 3.541, 16.695], [5.394, 7.573, 21.922], [4.275, 5.823, 22.227], [2.87, 7.563, 21.742], [8.151, 2.33, 23.685], [5.272, 7.747, 19.088], [4.817, 7.6, 14.445], [6.306, 5.707, 15.341], [1.612, 7.572, 23.327], [1.61, 4.072, 23.333], [8.12, 4.077, 21.728], [1.489, 5.432, 19.724], [2.26, 7.21, 19.658], [8.12, 0.581, 21.728], [6.861, 0.577, 23.311], [6.588, 1.104, 17.691], [3.253, 0.47, 19.621], [8.151, 9.327, 23.678], [2.345, 3.678, 19.691], [3.965, 0.816, 17.874], [7.653, 0.808, 19.582], [2.867, 4.064, 21.749], [0.461, 9.324, 23.754], [4.277, 9.323, 22.219], [1.912, 2.964, 15.2], [1.612, 0.573, 23.329], [9.989, 3.937, 13.847], [0.148, 7.577, 21.933], [7.661, 4.387, 19.592], [5.712, 9.327, 23.741], [8.152, 5.83, 23.68], [9.774, 2.1, 15.9], [8.122, 7.574, 21.726], [1.742, 9.556, 19.44], [6.681, 2.49, 19.858], [5.39, 0.577, 21.926], [2.059, 9.061, 17.113], [6.816, 9.804, 16.823], [1.076, 7.4, 17.895], [4.429, 9.504, 14.131], [6.908, 0.825, 11.601], [1.34, 1.808, 12.526], [5.738, 3.984, 14.449], [9.94, 0.058, 16.024], [0.529, 2.381, 14.186], [6.67, 3.967, 17.79], [7.502, 3.446, 11.516], [10.348, 6.778, 16.383], [5.848, 7.933, 16.944], [4.473, 6.207, 13.082], [3.806, 4.812, 14.309], [3.049, 10.492, 13.238], [8.303, 9.75, 15.539], [9.377, 1.739, 20.09], [8.419, 5.714, 12.477], [9.883, 6.708, 14.408], [4.434, 9.365, 20.16], [6.8, 6.399, 19.336], [3.012, 4.55, 16.002], [8.912, 8.28, 13.49], [1.427, 5.585, 16.062], [0.157, 0.463, 14.336]]}, "structure_after_r2SCAN": {"cell_angstrom": [10.5, 10.5, 29.0], "elements": "O O O O O Si Si O Si Si Si O Si Si O O O Si O Si Si O O Si Si Si O O O O O Si O O O O O O O O Si O O O Si O O O O O O O O Si O O O Si Si O Si Si Si O Si O Si O O O O O Hf O O O Hf O Hf O O O O O O O Hf O O O Hf Hf O O O O Hf O O O O O O Hf Hf O Hf O Hf O O Hf O O Hf Hf O O Hf O Hf O Hf O Hf O Hf O O Hf O Hf O O Hf O O O O O O O Hf Hf O Ta O O Ta Ta Ta O O Ta O Li O O O O O O O O Ta Li O O", "tags": "101011000000111100101101001100010011001110100001010111001011010010110110211222221212112212212221212111111112222111222112211211122212121221211211111111111111111111111111", "positions_angstrom": [[10.201, 7.432, 10.622], [6.463, 9.793, 5.243], [5.766, 4.896, 12.454], [7.145, 3.904, 5.624], [4.786, 3.068, 15.793], [9.262, 0.829, 8.968], [5.062, 9.721, 6.081], [4.737, 3.018, 6.167], [2.286, 0.317, 6.16], [1.471, 7.931, 7.43], [6.609, 5.971, 8.516], [3.157, 4.156, 7.897], [9.633, 5.203, 13.217], [0.256, 5.924, 10.719], [1.326, 8.338, 8.99], [6.008, 2.323, 13.259], [5.326, 6.929, 8.142], [5.747, 4.28, 6.358], [3.354, 7.749, 17.935], [3.699, 2.698, 7.357], [0.337, 8.853, 10.166], [4.929, 1.98, 11.068], [3.79, 0.089, 5.524], [6.398, 2.025, 11.712], [8.681, 3.822, 6.192], [6.807, 9.943, 8.51], [9.762, 9.973, 9.703], [2.965, 9.067, 15.294], [4.597, 8.189, 5.971], [6.177, 4.528, 7.909], [0.676, 4.201, 8.536], [3.756, 1.988, 10.03], [8.748, 3.639, 7.812], [8.982, 10.395, 5.304], [0.411, 5.577, 12.292], [6.8, 5.77, 10.119], [1.889, 9.407, 6.872], [8.011, 6.479, 7.795], [9.742, 2.2, 9.724], [7.64, 0.827, 8.83], [2.145, 4.365, 9.171], [4.516, 2.015, 8.576], [3.205, 3.551, 17.674], [9.978, 0.842, 7.52], [9.97, 1.032, 5.904], [5.452, 10.163, 7.62], [8.366, 7.775, 5.481], [2.753, 3.273, 10.203], [2.732, 6.909, 7.177], [1.147, 9.531, 11.399], [0.962, 0.732, 5.296], [0.176, 8.4, 15.704], [2.783, 0.742, 10.392], [5.173, 6.731, 15.55], [9.45, 2.54, 5.545], [2.49, 1.681, 7.034], [5.389, 9.322, 12.34], [7.912, 9.303, 5.822], [6.833, 9.507, 11.528], [6.534, 9.206, 9.911], [9.066, 6.73, 6.536], [7.045, 4.862, 11.451], [4.341, 6.862, 6.832], [4.889, 5.607, 5.927], [2.01, 0.35, 11.771], [9.337, 5.275, 5.854], [9.75, 3.69, 9.074], [7.946, 8.653, 12.185], [0.046, 7.358, 6.866], [1.774, 5.696, 10.077], [9.58, 4.894, 10.164], [7.828, 9.237, 7.456], [9.47, 9.076, 21.964], [9.097, 5.658, 19.875], [7.458, 3.496, 14.951], [0.083, 0.326, 21.685], [6.802, 7.325, 23.055], [5.65, 2.076, 23.494], [4.211, 2.074, 21.975], [2.842, 9.067, 23.437], [9.448, 9.08, 19.857], [0.398, 5.576, 23.5], [9.562, 4.639, 16.47], [5.651, 5.579, 23.494], [8.81, 7.146, 17.295], [6.817, 9.116, 18.702], [6.803, 3.826, 23.06], [2.841, 5.57, 23.448], [5.457, 10.279, 15.077], [0.084, 3.824, 21.688], [9.468, 2.076, 21.967], [8.396, 7.39, 19.185], [2.805, 0.324, 21.489], [5.331, 3.824, 21.678], [2.842, 2.066, 23.453], [4.031, 6.037, 19.744], [9.469, 5.576, 21.963], [3.977, 2.194, 19.81], [0.399, 2.073, 23.504], [4.088, 5.85, 16.375], [0.906, -0.019, 17.027], [1.53, 1.567, 19.237], [8.913, 3.344, 18.496], [5.139, 2.449, 17.782], [0.093, 0.101, 18.962], [8.964, -0.026, 17.679], [8.334, 3.065, 16.607], [5.332, 7.322, 21.669], [4.214, 5.572, 21.974], [2.808, 7.312, 21.489], [8.089, 2.079, 23.432], [5.171, 7.56, 18.765], [4.628, 7.483, 14.184], [6.265, 5.712, 15.009], [1.551, 7.321, 23.074], [1.549, 3.821, 23.08], [8.058, 3.826, 21.475], [1.426, 5.159, 19.536], [2.188, 6.943, 19.428], [8.058, 0.33, 21.475], [6.799, 0.326, 23.058], [6.872, 1.249, 17.248], [3.255, 0.232, 19.351], [8.09, 9.076, 23.425], [2.285, 3.42, 19.429], [4.355, 0.505, 17.768], [7.634, 0.64, 19.303], [2.806, 3.813, 21.496], [0.4, 9.073, 23.501], [4.215, 9.072, 21.966], [1.845, 2.774, 15.062], [1.551, 0.322, 23.076], [9.92, 3.649, 13.648], [0.086, 7.326, 21.68], [7.529, 4.232, 19.403], [5.651, 9.076, 23.488], [8.09, 5.58, 23.427], [9.647, 1.748, 15.684], [8.06, 7.324, 21.472], [1.731, 9.319, 19.156], [6.551, 2.245, 19.613], [5.329, 0.326, 21.673], [1.909, 8.708, 16.832], [6.648, 9.79, 16.566], [0.908, 7.096, 17.767], [4.306, 9.41, 13.912], [7.153, 0.63, 11.586], [1.188, 1.646, 12.378], [5.782, 3.906, 14.269], [9.852, -0.319, 15.773], [0.446, 2.127, 14.08], [6.552, 3.903, 17.638], [7.258, 3.272, 11.088], [10.228, 6.325, 16.27], [5.722, 7.855, 16.663], [4.308, 6.009, 12.84], [3.788, 4.6, 14.081], [3.04, 10.458, 12.962], [8.134, 9.448, 15.347], [9.373, 1.449, 19.856], [8.264, 5.376, 12.399], [9.581, 6.315, 14.408], [4.341, 9.085, 19.916], [6.695, 6.273, 19.13], [2.999, 4.346, 15.754], [8.434, 7.908, 13.666], [1.491, 5.464, 15.774], [0.157, 0.168, 14.166]]}, "run_times": ["melt and quench of 2 cells with the learned potential PET-MAD, 64 runs (168 atoms): 2,199 to 11,601 s each on 4 vCPUs (AMD EPYC, Intel Xeon).", "r²SCAN relaxation, 127 runs (168 atoms): 124 to 690 s each on 16 vCPUs (AMD EPYC, Intel Xeon).", "HSE06 single point, 4 runs (168 atoms): 436 to 1,161 s each on 16 vCPUs (AMD EPYC, Intel Xeon)."]}